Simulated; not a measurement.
{"series": "Core levels of β-Si₃N₄(0001)", "what_changes": "how the surface is ended", "about": "These values are gathered from the members' own records, and the series may have further members that aren't given here. A pair of members is compared in the methods that have both. The methods disagree on it if two put it in opposite orders, each by more than any stated margin, and it's otherwise too close to tell if one is within that margin. Signs are counted likewise. A percentage is null where the mean size is within the margin. Agreement between methods doesn't show that they're right.", "quantities": [{"quantity": "shift from the substrate's own line, of a top atom of the substrate's anion, in eV", "methods_and_checks": ["Plane-wave PAW DFT in VASP 6.6.1, as the difference of total energies with and without a core hole, corrected on a surface for the hole's periodic images. Each functional takes the same structure, which r²SCAN+rVV10 in our DFT code relaxed, mostly from a learned potential's proposal. Each element's binding energies are tied to one measured line, so the functionals' agreement on their size shows little, and it's their changes between members that test them. The runs have a frozen core, and on our test molecules r²SCAN's 2p shifts of Al, Si, P and S were on average 6 to 7% larger than all-electron PySCF's, by up to 0.6 eV, and some metals' were off by as large a share or more. A small shift whose initial- and final-state parts nearly cancel can be off by a larger one. A member with unlike atoms of an element gives the sort that its note names. Unless the quantity names an element, that atom can be of another element from one member to the next, as the one that binds comes first. Outside metals each face has its own zero, its vacuum level, so a change of binding energy between faces includes that of their potentials, and spectra wouldn't show it as it stands. Members can differ in their site and coverage, and their own records have the known errors."], "members": [{"member": "bare β-Si₃N₄(0001)", "note": "1s of N bonded to 3 Si; only the highest 3 of the 15 such atoms; its sort is unchecked against measurements", "r²SCAN": 1.52, "HSE06": 1.56, "PBEsol": 1.42}, {"member": "β-Si₃N₄(0001) with 6.0 Cl and 6.0 NH per nm²", "note": "1s of N bonded to H and 2 Si; its sort is unchecked against measurements", "r²SCAN": 0.46, "HSE06": 0.43, "PBEsol": 0.42}, {"member": "β-Si₃N₄(0001) with 6.0 F and 6.0 NH per nm²", "note": "1s of N bonded to H and 2 Si; its sort is unchecked against measurements", "r²SCAN": 0.56, "HSE06": 0.53, "PBEsol": 0.51}, {"member": "β-Si₃N₄(0001) with 6.0 Si–H and 6.0 NH per nm²", "note": "1s of N bonded to H and 2 Si; its sort is unchecked against measurements", "r²SCAN": 0.68, "HSE06": 0.67, "PBEsol": 0.62}, {"member": "β-Si₃N₄(0001) with 6.0 NH₂ and 6.0 NH per nm²", "note": "1s of N bonded to 2 H and Si; its sort is unchecked against measurements", "r²SCAN": 1.74, "HSE06": 1.73, "PBEsol": 1.61}, {"member": "β-Si₃N₄(0001) with 6.0 OH and 6.0 NH per nm²", "note": "1s of N bonded to H and 2 Si; its sort is unchecked against measurements", "r²SCAN": 0.78, "HSE06": 0.76, "PBEsol": 0.74}], "agreement": {"margin": 0.1, "all methods": {"on_each_member's_sign": {"agree": 6, "disagree": 0}, "on_each_pair's_order": {"agree": 13, "disagree": 0, "too_close_to_tell": 2}}, "HSE06 against r²SCAN": {"on_each_member's_sign": {"agree": 6, "disagree": 0}, "on_each_pair's_order": {"agree": 13, "disagree": 0, "too_close_to_tell": 2}, "mean_difference": -0.01, "mean_absolute_difference_as_percent_of_the_mean_size": 2.4, "mean_absolute_difference_in_changes_between_members_as_percent_of_their_mean_size": 4.5}, "PBEsol against r²SCAN": {"on_each_member's_sign": {"agree": 6, "disagree": 0}, "on_each_pair's_order": {"agree": 13, "disagree": 0, "too_close_to_tell": 2}, "mean_difference": -0.07, "mean_absolute_difference_as_percent_of_the_mean_size": 7.3, "mean_absolute_difference_in_changes_between_members_as_percent_of_their_mean_size": 6.8}}}, {"quantity": "shift from the substrate's own line, of a top atom of the substrate's cation, metal or semiconductor, in eV", "methods_and_checks": ["Plane-wave PAW DFT in VASP 6.6.1, as the difference of total energies with and without a core hole, corrected on a surface for the hole's periodic images. Each functional takes the same structure, which r²SCAN+rVV10 in our DFT code relaxed, mostly from a learned potential's proposal. Each element's binding energies are tied to one measured line, so the functionals' agreement on their size shows little, and it's their changes between members that test them. The runs have a frozen core, and on our test molecules r²SCAN's 2p shifts of Al, Si, P and S were on average 6 to 7% larger than all-electron PySCF's, by up to 0.6 eV, and some metals' were off by as large a share or more. A small shift whose initial- and final-state parts nearly cancel can be off by a larger one. A member with unlike atoms of an element gives the sort that its note names. Unless the quantity names an element, that atom can be of another element from one member to the next, as the one that binds comes first. Outside metals each face has its own zero, its vacuum level, so a change of binding energy between faces includes that of their potentials, and spectra wouldn't show it as it stands. Members can differ in their site and coverage, and their own records have the known errors."], "members": [{"member": "bare β-Si₃N₄(0001)", "note": "2p3/2 of Si bonded to 3 N; its own record has a doubt; its sort is unchecked against measurements. Its energy was slow to settle, probably as electrons drifted into a level that the hole pulls down, so every functional's value may include some or all of that transfer.", "r²SCAN": 0.43, "HSE06": 0.61, "PBEsol": 0.41}, {"member": "β-Si₃N₄(0001) with 6.0 Cl and 6.0 NH per nm²", "note": "2p3/2 of Si bonded to 3 N and Cl; its sort is unchecked against measurements", "r²SCAN": 0.43, "HSE06": 0.45, "PBEsol": 0.41}, {"member": "β-Si₃N₄(0001) with 6.0 F and 6.0 NH per nm²", "note": "2p3/2 of Si bonded to F and 3 N; its sort is unchecked against measurements", "r²SCAN": 0.66, "HSE06": 0.66, "PBEsol": 0.63}, {"member": "β-Si₃N₄(0001) with 6.0 Si–H and 6.0 NH per nm²", "note": "2p3/2 of Si bonded to H and 3 N; its sort is unchecked against measurements", "r²SCAN": -0.07, "HSE06": -0.06, "PBEsol": -0.05}, {"member": "β-Si₃N₄(0001) with 6.0 NH₂ and 6.0 NH per nm²", "note": "2p3/2 of Si bonded to 4 N; only the highest 9 of the 18 such atoms; its sort is unchecked against measurements", "r²SCAN": 0.16, "HSE06": 0.16, "PBEsol": 0.16}, {"member": "β-Si₃N₄(0001) with 6.0 OH and 6.0 NH per nm²", "note": "2p3/2 of Si bonded to O and 3 N; its sort is unchecked against measurements", "r²SCAN": 0.23, "HSE06": 0.22, "PBEsol": 0.23}], "agreement": {"margin": 0.1, "all methods": {"on_each_member's_sign": {"agree": 5, "disagree": 0, "too_close_to_tell": 1}, "on_each_pair's_order": {"agree": 12, "disagree": 0, "too_close_to_tell": 3}}, "HSE06 against r²SCAN": {"on_each_member's_sign": {"agree": 5, "disagree": 0, "too_close_to_tell": 1}, "on_each_pair's_order": {"agree": 12, "disagree": 0, "too_close_to_tell": 3}, "mean_difference": 0.0333, "mean_absolute_difference_as_percent_of_the_mean_size": 11.1, "mean_absolute_difference_in_changes_between_members_as_percent_of_their_mean_size": 21.9}, "PBEsol against r²SCAN": {"on_each_member's_sign": {"agree": 5, "disagree": 0, "too_close_to_tell": 1}, "on_each_pair's_order": {"agree": 13, "disagree": 0, "too_close_to_tell": 2}, "mean_difference": -0.00833, "mean_absolute_difference_as_percent_of_the_mean_size": 4.5, "mean_absolute_difference_in_changes_between_members_as_percent_of_their_mean_size": 7.1}}}]}